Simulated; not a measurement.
{"formula": "Ca2InBi2", "space_group": "P6_3/mmc", "property": "orbital make-up of the electronic states", "method": {"name": "r²SCAN+rVV10, with Löwdin's projections of the states", "program": "our DFT code", "known_error": "In our tests on 61 crystals, our DFT code and VASP agreed within 0.05 eV on a centre and 1 point on a share nine times in ten, but another choice of orbitals often changes a share by 10 to 60% of itself, and typically moves a centre by 0.1 eV, or by 0.3 for an early metal's d and 0.7 for a metal's p."}, "notes": ["Our DFT code projects the states on free atoms' orbitals, made orthogonal by Löwdin's method, and our own script averages over energy, so counts and shares are approximate.", "A shell's centre is the mean energy of the middle 80% of its filled states, over all its element's atoms, and its marks are the means around their 10% and 90% points. Its count includes its share of the bonds, so a formally empty shell has one too.", "Energies are from the Fermi level, and states are counted down to −17 eV. A shell may have gaps between its marks, so its centre is a mean and needn't be a level. Weight in a distant band can pull a mark far out, and the centre too.", "Densities of states are of both spins, and are converged to about 5%, except beside narrow peaks and in dips. Those at the Fermi level are averaged over about 0.1 eV, so beside a steep edge they take in its tail.", "The rest of the states lies in shells that aren't named, such as most elements' outer s, or in no orbital, as between the atoms. Most metals' empty p shells aren't projected on, so their neighbours' counts and shares take in part of that weight.", "The empty d shell of Ca is projected on for the shares, and not for the counts.", "The d shell of Ca is wide enough to take in part of the neighbours' states, so its weight at the Fermi level can be too high.", "These states are calculated without spin–orbit coupling, which would split Bi 6p and In 5p."], "structure": {"cell": {"a": 5.146, "c": 13.628}, "sites": [["Ca", "4f", "1/3", "2/3", 0.6003], ["In", "2b", 0, 0, 0.25], ["Bi", "2a", 0, 0, 0], ["Bi", "2c", "1/3", "2/3", 0.25]], "relaxed_in": "r²SCAN+rVV10", "starting_structure": "a calculated one from the Alexandria database"}, "values": {"filled_shells": {"In 5s": {"electrons_per_atom": 1.4, "centre_eV": -5.23, "lower_mark_eV": -9.0, "upper_mark_eV": -0.7}, "In 5p": {"electrons_per_atom": 2.1, "centre_eV": null, "lower_mark_eV": null, "upper_mark_eV": -0.8}, "Bi 6s": {"electrons_per_atom": 1.8, "centre_eV": -10.83, "lower_mark_eV": -11.5, "upper_mark_eV": -7.2}, "Bi 6p": {"electrons_per_atom": 4.2, "centre_eV": -2.16, "lower_mark_eV": -4.7, "upper_mark_eV": -0.7}}, "states_at_the_fermi_level_per_eV_per_atom": 0.44, "mean_states_per_eV_per_atom_in_ranges_from_the_fermi_level": {"−1.5 to 0 eV": 0.57, "−0.3 to 0 eV": 0.34, "0 to 0.3 eV": 0.38, "0 to 1.5 eV": 0.33}, "shares_at_the_fermi_level_percent": {"Bi 6p": 46, "Ca 3d": 20, "In 5p": 12, "In 5s": 12, "Bi 6s": 4, "the rest": 6}, "states_at_the_fermi_level_per_eV_per_atom_of_its_element": {"Ca 3d": 0.22, "In 5s": 0.26, "In 5p": 0.26, "Bi 6s": 0.043, "Bi 6p": 0.51}}, "ground_state": {"method": "r²SCAN+rVV10", "program": "our DFT code", "energy_above_hull_meV_per_atom": 108, "magnetic_order": "none"}, "notes_on_the_results": {"notes": ["Part of In 5p lies far down, among the s bands, which pull its lower mark down to −11.0 eV, and can pull its centre too, which comes out at −3.67 eV, so neither is given as a value.", "Within 1.5 eV of the Fermi level the density of states, per eV and atom and averaged over about 0.1 eV, is highest (0.93) at −1.45 eV. It stays above half of that from −1.73 to −0.58 eV, which reaches beyond those 1.5 eV. Within 1.5 eV of the Fermi level it is lowest (0.13) at +0.60 eV."]}, "run_times": {"this_property": ["Our DFT code, r²SCAN+rVV10 single point with density of states, 2 runs (10 atoms, 192 k-points, 1,125-point k-mesh for the density of states): 14 to 21 s each on 16 vCPUs.", "Of these, the runs added for the analysis of the shells (methods run: r²SCAN+rVV10) used 5.6 vCPU-minutes.", "Of these, the runs added for the analysis of the Fermi level (methods run: r²SCAN+rVV10) used 3.7 vCPU-minutes.", "A calculation may also rest on runs that weren't added for it."]}}